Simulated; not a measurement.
{"material": "amorphous SiO₂/largely crystalline HfO₂ with an oxide layer of 75% Ta and 25% Mg", "family": "dipole layers between amorphous silica and largely crystalline hafnia", "design": {"dopant": "Mg", "codopant": "Ta", "share": 75}, "added_cations_1e14_per_cm2": {"Mg": 1.81, "Ta": 5.44}, "method": "Learned potentials made this structure. NEP89 quenched the two films, and PET-MAD relaxed them, and then, with every mass set to 25 u, melted the middle of the stack at 5000 K, held it at 3200 K for 4.5 ps, cooled it to 1400 K in 9 ps and then to 100 K, and relaxed it. r²SCAN at 500 eV (PAW, Γ point, dipole correction) then relaxed it for up to 12 steps, towards 0.12 eV/Å. Atoms tagged 0 stayed where the potentials put them, and those tagged 2 moved as one body. The undoped stacks' and crystalline oxides' values were calculated beforehand in the DFT code, with the same PAW files. A threshold shift is the vacuum step of a blank, which is the same stack with a layer of HfO₂, less this stack's.", "check_against_measurements": "This method missed its check: for six elements, differences between mean shifts were 0.32 V off, where 0.25 was allowed and predicting no change gives 0.44. That supports a large change's direction, and not its size. The other quantities are unchecked.", "limits": "There is no silicon channel, gate metal or fixed charge, and the layer was put at the interface by hand. The potentials have no explicit long-range electrostatics. PET-MAD's energies favour large dipoles more than r²SCAN's do, so it probably exaggerates differences between layers. The slab's free faces can set its gap. The melt's height is fixed by an assumed volume for each oxide, which the added thickness mostly repeats.", "note": "This is one small glass. Its step scatters from glass to glass by 0.6 to 1.2 V, depending on the layer, so only the mean of many is a prediction. A state's shares are as the DFT code divides it among the atoms, and another division would give other shares.", "zero_of_the_shifts": "The blank only adds HfO₂ to HfO₂, which should shift nothing, yet its vacuum step lies 0.26 ± 0.05 V from that of the stack with no layer, for an unknown cause. So the zero of these shifts is unsure by about that much, and those from the blank were mostly more negative than the measured ones. This layer's mean shift is negative from the blank and positive from the stack with no layer, so the calculation doesn't show which way it moves a threshold.", "threshold_shift_of_all_cells_V": {"mean": -0.148, "standard_error": 0.067, "cells": 127, "mean_from_the_stack_with_no_layer": 0.116}, "r2SCAN": {"vacuum_step_hafnia_less_silica_eV": -1.151, "slab_gap_eV": 3.506, "highest_filled_state_shares": {"O": 0.94, "Si": 0.04, "Hf": 0.0, "Ta": 0.0, "Mg": 0.01}, "lowest_empty_state_shares": {"O": 0.34, "Si": 0.01, "Hf": 0.06, "Ta": 0.59, "Mg": 0.0}, "threshold_shift_V": -0.078, "largest_force_left_eV_per_angstrom": 0.103, "dopants": {"Mg": {"effective_coordination_number": 3.66, "oxygen_bond_angstrom": 1.982, "share_of_its_oxygens_on_Si": 0.5, "share_of_its_oxygens_on_Hf": 0.25}, "Ta": {"effective_coordination_number": 4.83, "oxygen_bond_angstrom": 1.927, "share_of_its_oxygens_on_Si": 0.33, "share_of_its_oxygens_on_Hf": 0.59}}, "Si_O_Si_bridges": 42, "oxygens_on_one_Si": 12, "O_O_bonds": 0}, "structure_from_the_learned_potentials": {"cell_angstrom": [10.5, 10.5, 29.0], "elements": "O Si O O Si Si O O O O O Si O Si O Si O O Si O O O O Si Si O Si O Si O Si O O O Si Si O O Si O O O Si O Si O Si Si Si O O O Si Si O O O Si O O O O O O O Si O O O O O O O O O Hf Hf O O O O O O O O Hf O O O O O O O Hf O O O O O O Hf Hf O O O O Hf O Hf Hf O O O Hf Hf O O O O Hf O O O Hf O Hf O O O Hf Hf Hf O Hf O Hf O Hf Hf Hf Hf O O Hf Ta O Ta Mg O O Ta O O O Ta Ta Mg O O O O O Ta O O O O O O", "tags": "1000001100100110001011011011110010101011100100010011000011100010000010102122111222221221122212122111122111111221111212211121222222222211112211111111111111111111111111111", "positions_angstrom": [[8.567, 9.424, 9.661], [5.124, 1.172, 6.24], [5.323, 3.706, 8.578], [8.865, 1.651, 5.943], [7.66, 2.62, 6.462], [10.136, 1.412, 6.913], [9.86, 10.182, 14.357], [3.849, 0.436, 10.468], [8.237, 4.099, 6.209], [4.528, 6.225, 8.584], [9.913, 9.212, 11.982], [8.641, 9.618, 8.07], [7.549, 8.554, 5.218], [5.272, 0.652, 11.214], [0.73, 3.985, 10.037], [0.167, 6.698, 8.604], [8.772, 8.165, 7.368], [3.753, 8.69, 9.045], [2.876, 9.989, 9.485], [9.89, 0.076, 7.791], [7.291, 7.99, 16.765], [7.452, 9.208, 14.252], [0.75, 8.021, 7.808], [9.211, 8.431, 10.735], [0.947, 1.655, 11.804], [2.434, 0.303, 8.103], [6.285, 8.113, 11.37], [7.957, 7.871, 11.69], [2.043, 4.152, 10.964], [3.308, 4.402, 10.007], [5.025, 7.752, 8.628], [9.002, 6.321, 5.399], [6.163, 1.621, 10.24], [10.246, 2.674, 7.941], [0.468, 5.546, 13.101], [6.013, 2.256, 8.774], [1.521, 0.46, 12.789], [3.163, 4.462, 7.18], [10.279, 2.768, 9.574], [1.747, 5.306, 12.08], [10.12, 2.233, 12.582], [3.552, 1.296, 5.859], [1.809, 5.321, 6.878], [5.951, 9.706, 11.558], [9.44, 5.14, 6.428], [1.423, 5.681, 8.431], [2.34, 0.419, 6.494], [9.012, 3.35, 12.045], [8.935, 7.883, 5.759], [7.305, 10.165, 7.345], [1.678, 9.442, 10.344], [9.679, 4.76, 12.497], [4.047, 4.688, 8.572], [1.264, 8.144, 6.258], [5.156, 1.198, 7.878], [0.493, 4.634, 6.158], [6.174, 7.84, 9.767], [9.101, 0.804, 15.362], [5.836, 1.197, 15.342], [9.471, 5.82, 7.905], [0.996, 1.225, 6.088], [10.416, 8.448, 5.355], [2.28, 7.06, 16.155], [2.024, 6.709, 6.012], [6.22, 2.295, 5.75], [6.49, 9.203, 6.297], [7.465, 2.416, 8.066], [5.609, 8.139, 7.152], [10.114, 7.25, 10.047], [2.268, 9.375, 5.971], [0.452, 1.429, 10.267], [5.518, 10.246, 5.562], [4.412, 4.987, 23.732], [0.064, 1.448, 15.784], [6.896, 10.236, 21.964], [8.371, 3.236, 23.351], [10.499, 3.26, 19.459], [5.07, 6.51, 18.068], [8.157, 9.225, 19.559], [1.646, 3.233, 21.966], [4.414, 8.485, 23.729], [6.894, 3.237, 21.969], [9.619, 3.245, 21.764], [4.414, 1.486, 23.729], [1.048, 0.096, 18.017], [5.782, 4.987, 22.259], [4.372, 10.238, 21.772], [5.506, 3.665, 18.008], [7.504, 3.334, 12.622], [1.647, 6.733, 21.968], [1.972, 1.481, 23.779], [9.666, 1.488, 23.718], [5.388, 1.527, 20.168], [0.533, 4.983, 22.251], [2.161, 2.743, 11.789], [7.226, 8.487, 23.78], [1.971, 4.981, 23.781], [10.451, 1.39, 20.091], [5.35, 8.371, 20.115], [4.647, 9.146, 15.395], [9.941, 10.03, 19.482], [0.536, 8.482, 22.248], [4.368, 6.738, 21.773], [3.417, 4.981, 19.801], [5.862, 9.794, 17.978], [0.612, 3.453, 17.51], [1.592, 8.583, 17.536], [8.047, 6.41, 19.019], [6.438, 9.919, 15.966], [0.537, 1.482, 22.248], [7.227, 1.485, 23.779], [9.743, 7.868, 15.374], [3.751, 1.254, 18.223], [6.808, 8.101, 18.767], [4.121, 3.136, 19.598], [1.972, 8.484, 23.779], [1.652, 6.697, 18.533], [6.896, 6.736, 21.969], [1.649, 10.234, 21.963], [1.307, 5.216, 16.567], [3.113, 4.313, 16.713], [2.824, 8.176, 13.197], [9.665, 4.988, 23.725], [1.966, 1.808, 17.483], [9.667, 8.484, 23.72], [8.372, 6.734, 23.352], [4.367, 3.241, 21.774], [9.619, 6.737, 21.764], [7.225, 4.986, 23.782], [3.117, 3.232, 23.358], [8.373, 10.234, 23.349], [5.784, 1.485, 22.257], [9.622, 10.237, 21.764], [3.119, 10.232, 23.355], [0.485, 8.499, 20.208], [4.953, 4.976, 16.47], [2.132, 2.725, 19.338], [3.731, 6.843, 19.576], [3.118, 6.732, 23.358], [5.785, 8.486, 22.257], [4.556, 10.337, 19.411], [2.548, 1.557, 15.499], [6.055, 4.83, 20.187], [10.162, 6.811, 19.358], [9.022, 8.385, 13.672], [9.914, 5.874, 17.234], [1.336, 0.429, 14.7], [1.377, 8.612, 11.989], [7.968, 6.499, 14.338], [8.918, 3.109, 10.417], [6.396, 2.349, 13.97], [4.692, 6.362, 14.954], [8.28, 0.177, 16.571], [0.32, 5.072, 20.129], [8.484, 6.664, 16.167], [7.108, 4.649, 18.695], [6.18, 5.839, 13.648], [5.323, 1.499, 12.632], [5.6, 7.077, 12.329], [8.513, 3.507, 18.954], [0.1, 7.124, 13.023], [10.144, 8.425, 17.977], [3.481, 7.852, 14.837], [3.118, 8.854, 18.852], [5.721, 3.986, 14.664], [1.913, 9.383, 15.556], [7.147, 5.228, 16.742], [8.197, 1.832, 14.522], [0.807, 5.101, 14.649]]}, "structure_after_r2SCAN": {"cell_angstrom": [10.5, 10.5, 29.0], "elements": "O Si O O Si Si O O O O O Si O Si O Si O O Si O O O O Si Si O Si O Si O Si O O O Si Si O O Si O O O Si O Si O Si Si Si O O O Si Si O O O Si O O O O O O O Si O O O O O O O O O Hf Hf O O O O O O O O Hf O O O O O O O Hf O O O O O O Hf Hf O O O O Hf O Hf Hf O O O Hf Hf O O O O Hf O O O Hf O Hf O O O Hf Hf Hf O Hf O Hf O Hf Hf Hf Hf O O Hf Ta O Ta Mg O O Ta O O O Ta Ta Mg O O O O O Ta O O O O O O", "tags": "1000001100100110001011011011110010101011100100010011000011100010000010102122111222221221122212122111122111111221111212211121222222222211112211111111111111111111111111111", "positions_angstrom": [[8.546, 9.435, 9.657], [5.124, 1.172, 6.24], [5.323, 3.706, 8.578], [8.865, 1.651, 5.943], [7.66, 2.62, 6.462], [10.136, 1.412, 6.913], [9.818, 10.098, 14.315], [3.798, 0.425, 10.453], [8.237, 4.099, 6.209], [4.528, 6.225, 8.584], [9.887, 9.177, 11.955], [8.641, 9.618, 8.07], [7.549, 8.554, 5.218], [5.23, 0.617, 11.176], [0.721, 3.968, 10.024], [0.167, 6.698, 8.604], [8.772, 8.165, 7.368], [3.753, 8.69, 9.045], [2.845, 9.968, 9.47], [9.89, 0.076, 7.791], [7.149, 7.882, 16.591], [7.403, 9.175, 14.153], [0.75, 8.021, 7.808], [9.18, 8.421, 10.709], [0.963, 1.609, 11.749], [2.434, 0.303, 8.103], [6.261, 8.093, 11.323], [7.924, 7.841, 11.638], [2.036, 4.125, 10.947], [3.307, 4.392, 10.004], [5.025, 7.752, 8.628], [9.002, 6.321, 5.399], [6.138, 1.598, 10.231], [10.246, 2.674, 7.941], [0.406, 5.48, 13.041], [6.013, 2.256, 8.774], [1.532, 0.386, 12.676], [3.163, 4.462, 7.18], [10.286, 2.742, 9.56], [1.724, 5.274, 12.059], [10.124, 2.151, 12.538], [3.552, 1.296, 5.859], [1.809, 5.321, 6.878], [5.924, 9.68, 11.496], [9.44, 5.14, 6.428], [1.423, 5.681, 8.431], [2.34, 0.419, 6.494], [8.998, 3.253, 12.006], [8.935, 7.883, 5.759], [7.305, 10.165, 7.345], [1.635, 9.392, 10.287], [9.639, 4.68, 12.416], [4.047, 4.688, 8.572], [1.264, 8.144, 6.258], [5.156, 1.198, 7.878], [0.493, 4.634, 6.158], [6.205, 7.83, 9.72], [9.06, 0.717, 15.328], [5.78, 1.154, 15.309], [9.471, 5.82, 7.905], [0.996, 1.225, 6.088], [10.416, 8.448, 5.355], [2.184, 6.941, 15.986], [2.024, 6.709, 6.012], [6.22, 2.295, 5.75], [6.49, 9.203, 6.297], [7.465, 2.416, 8.066], [5.609, 8.139, 7.152], [10.107, 7.245, 10.043], [2.268, 9.375, 5.971], [0.483, 1.404, 10.211], [5.518, 10.246, 5.562], [4.181, 4.833, 23.489], [0.03, 1.365, 15.7], [6.666, 10.082, 21.722], [8.14, 3.082, 23.109], [10.291, 3.107, 19.269], [4.885, 6.383, 17.864], [7.97, 8.927, 19.406], [1.416, 3.079, 21.723], [4.183, 8.331, 23.486], [6.663, 3.083, 21.726], [9.388, 3.091, 21.521], [4.184, 1.332, 23.486], [0.849, -0.089, 17.813], [5.551, 4.833, 22.016], [4.141, 10.084, 21.529], [5.348, 3.498, 17.76], [7.492, 3.202, 12.571], [1.416, 6.579, 21.725], [1.741, 1.327, 23.536], [9.436, 1.334, 23.475], [5.19, 1.376, 19.932], [0.302, 4.83, 22.008], [2.16, 2.717, 11.765], [6.995, 8.333, 23.537], [1.74, 4.827, 23.538], [10.252, 1.221, 19.85], [5.116, 8.211, 19.901], [4.625, 9.048, 15.215], [9.691, 9.87, 19.224], [0.305, 8.328, 22.006], [4.137, 6.584, 21.531], [3.242, 4.827, 19.526], [5.726, 9.662, 17.823], [0.445, 3.338, 17.352], [1.386, 8.433, 17.336], [7.844, 6.224, 18.797], [6.363, 9.852, 15.863], [0.306, 1.328, 22.005], [6.996, 1.331, 23.536], [9.658, 7.753, 15.277], [3.541, 1.086, 18.018], [6.574, 7.891, 18.567], [3.93, 2.977, 19.345], [1.741, 8.33, 23.537], [1.442, 6.531, 18.308], [6.665, 6.582, 21.727], [1.418, 10.08, 21.72], [1.185, 5.114, 16.498], [2.961, 4.159, 16.568], [2.782, 8.089, 13.045], [9.434, 4.834, 23.482], [1.738, 1.658, 17.3], [9.436, 8.331, 23.477], [8.142, 6.58, 23.11], [4.136, 3.088, 21.531], [9.388, 6.583, 21.521], [6.994, 4.832, 23.539], [2.886, 3.078, 23.115], [8.142, 10.081, 23.107], [5.553, 1.332, 22.015], [9.392, 10.083, 21.521], [2.888, 10.078, 23.112], [0.285, 8.367, 19.963], [4.77, 4.859, 16.28], [1.943, 2.552, 19.153], [3.514, 6.698, 19.364], [2.888, 6.578, 23.115], [5.554, 8.333, 22.014], [4.351, 10.185, 19.194], [2.463, 1.454, 15.356], [5.876, 4.67, 19.946], [9.908, 6.668, 19.171], [8.958, 8.316, 13.601], [9.74, 5.698, 17.095], [1.277, 0.316, 14.558], [1.31, 8.435, 11.86], [7.877, 6.437, 14.198], [8.91, 3.029, 10.38], [6.346, 2.272, 13.912], [4.567, 6.264, 14.797], [8.25, 0.06, 16.538], [0.103, 4.93, 19.909], [8.358, 6.548, 16.043], [6.94, 4.449, 18.463], [6.078, 5.772, 13.534], [5.248, 1.432, 12.602], [5.542, 7.051, 12.243], [8.325, 3.282, 18.706], [0.038, 7.053, 12.932], [9.916, 8.238, 17.761], [3.397, 7.784, 14.696], [2.929, 8.695, 18.611], [5.616, 3.91, 14.515], [1.88, 9.267, 15.402], [6.983, 5.12, 16.55], [8.147, 1.744, 14.503], [0.7, 5.014, 14.571]]}, "run_times": ["melt and quench of 2 cells with the learned potential PET-MAD, 64 runs (169 atoms): 2,224 to 4,476 s each on 4 vCPUs (AMD EPYC, Intel Xeon).", "r²SCAN relaxation, 128 runs (169 atoms): 119 to 1,225 s each on 16 vCPUs (AMD EPYC, Intel Xeon).", "HSE06 single point, 4 runs (169 atoms): 440 to 830 s each on 16 vCPUs (AMD EPYC, Intel Xeon)."]}